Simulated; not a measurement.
{"formula": "ScCl3", "space_group": "R-3", "property": "refractive index and optical absorption", "method": {"name": "r²SCAN+rVV10 by independent particles, moved to HSE06's gap, without excitons, local fields, phonons or spin–orbit coupling", "program": "dft", "known_error": "In our tests on 54 crystals with direct gaps over 1.2 eV, it missed the refractive index measured below the gap by 3% on average, while Abbe numbers were about a quarter too high, and absorption near the edge was often only half the measured."}, "notes": ["Local fields would lower the index and the absorption most for light polarised perpendicular to its layers. In our tests on four layered semiconductors, that index less the one within the layers was 0.2 to 0.6 too high, so a large birefringence may be half the real one, and a small one many times too small or of the wrong sign.", "The onsets rest on HSE06's gap, which is too narrow in such halides, and leave out excitons, which lower a real edge and so take back part of that error. In our tests on five, that gap lay from 1.5 eV under the measured edge of absorption to 0.3 above it.", "Coordinates of k are in the reciprocal axes of the conventional cell.", "The remaining notes are on the crystal's structure and ground state.", "The gap of a halide in r²SCAN+rVV10 is typically 25 to 35% too narrow, by our tests."], "values": {"refractive_index_at_long_wavelengths": 1.84, "electronic_permittivity": 3.39, "refractive_index_at_589_nm": 1.88, "refractive_index_at_589_nm_by_polarisation": {"across c": 1.9, "along c": 1.85}, "birefringence_at_long_wavelengths": 0.038, "birefringence_at_589_nm": 0.042, "abbe_number": 29, "onset_of_direct_absorption_at_1_per_μm_eV": 5.37, "onset_above_band_gap_eV": 0.2, "onset_of_direct_absorption_at_10_per_μm_eV": 5.43, "direct_absorption_at_589_nm_per_μm": 0, "efficiency_of_an_ideal_solar_cell_0.5_μm_thick_by_direct_absorption_percent": 0.0}, "structure": {"cell": {"a": 6.346, "c": 17.579}, "sites": [["Sc", "6c", 0, 0, 0.1665], ["Cl", "18f", -0.0005, 0.3555, 0.5803]], "relaxed_in": "r²SCAN+rVV10", "starting_structure": "a measured one from the Crystallography Open Database"}, "ground_state": {"method": "r²SCAN+rVV10", "program": "dft", "energy_above_hull_meV_per_atom": 0, "magnetic_order": "none"}, "notes_on_the_results": {"notes": ["Every transition is moved up by 1.10 eV, which makes the least direct gap 5.37 eV, as in HSE06. The band gap in HSE06 is 5.16 eV, and without phonons nothing is absorbed between the two.", "The transition across r²SCAN+rVV10's least direct gap, at the zone-boundary point k = (0.5, 0, 0.5), is forbidden or nearly so: its Kane energy 2|p|²/m is under 0.01 eV. The first transition at that point whose mean Kane energy is 1 eV or more lies 0.47 eV higher. But absorption is strong just above that gap, so the transition across the least direct gap doesn't describe the edge.", "Up to 12 eV, the mean ε₂, smoothed, has peaks of 5.1 at 6.0 eV, 5.4 at 7.6 eV and 2.8 at 9.1 eV."]}, "run_times": {"this_property": ["HSE06 single point with band energies (8 atoms, 3×3×3 k-mesh, bands at 6 k-points): 9 s on 16 vCPUs (AMD EPYC).", "r²SCAN+rVV10 single point with independent-particle optics, 2 runs (8 atoms, 98 k-points): 17 s (1 k-point for the optics, 30 empty bands) and 81 s (48 empty bands) on 4 vCPUs (AMD EPYC).", "Together these used 8.9 vCPU-minutes."]}}